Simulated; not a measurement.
{"formula": "TlGeVTe3", "space_group": "P2_1/m", "property": "plasma frequency and Fermi velocity", "method": {"name": "r²SCAN+rVV10", "program": "The DFT code and BoltzTraP2 26.3.1", "known_error": "In our tests on 28 metals, its plasma frequencies missed the measured ones by 13% in the median and were mostly too high, most of all in the magnets Fe and FeSn, at 1.7 and 2.6 times the measured."}, "notes": ["BoltzTraP2 interpolated the bands from 1176 irreducible k-points. The sums over the Fermi surface are at 300 K, without spin–orbit coupling. The plasma frequency is Drude's, unscreened. All electrons are taken to have one mean free path λ, which isn't calculated. Correlations that make electrons heavier are left out.", "These are the figures of the magnetic order that is given, and can change much with that order.", "The remaining notes are on the crystal's structure and ground state.", "r²SCAN+rVV10 can give a metal moments that are too large, or that the real one lacks, and can choose the wrong order."], "caution": "Some of these results are doubtful; see the notes after them.", "values": {"plasma_frequency_eV": 0.47, "rms_fermi_velocity_1e5_m_per_s": 1.67, "resistivity_times_mean_free_path_1e-16_ohm_m2": 490, "lowest_plasma_frequency_eV": 0.25, "highest_plasma_frequency_eV": 0.62, "resistivity_times_mean_free_path_along_best_axis_1e-16_ohm_m2": 346, "resistivity_times_mean_free_path_along_worst_axis_1e-16_ohm_m2": 960, "spin_polarisation_of_current_percent": 82}, "structure": {"cell": {"a": 8.649, "b": 4.021, "c": 10.842, "beta": 110.98}, "sites": [["Tl", "2e", 0.2077, 0.25, 0.287], ["Ge", "2e", 0.1209, 0.25, 0.5509], ["V", "2e", 0.6094, 0.25, 0.1313], ["Te", "2e", 0.1439, 0.25, 0.8016], ["Te", "2e", 0.6194, 0.25, 0.8899], ["Te", "2e", 0.6465, 0.25, 0.4092]], "relaxed_in": "r²SCAN+rVV10", "starting_structure": "a calculated one from the Open Quantum Materials Database"}, "ground_state": {"method": "r²SCAN+rVV10", "program": "dft", "energy_above_hull_meV_per_atom": 59, "magnetic_order": "ferromagnetic", "kind_of_order_is_decided_in_this_method": false}, "notes_on_the_results": {"notes": ["The plasma frequency is 0.62 eV along b, 0.47 at 4° from a and 0.25 at 4° from the normal to the ab plane, with a root mean square of 0.47.", "The resistivity times λ is 346 × 10⁻¹⁶ Ω m² along b, 457 at 14° from a and 960 at 14° from the normal to the ab plane, with a harmonic mean of 490.", "The mean plasma frequency is 0.45 eV for the majority spin and 0.14 eV for the minority spin, which add in squares. In these sums the two spins have 0.08 and 0.01 states per eV and atom, with root-mean-square velocities of 1.68 and 1.62 × 10⁵ m/s. With one relaxation time, the current's spin polarisation is 82%, in favour of the majority spin.", "In this method it has few carriers, whose number rests on a slight overlap of the bands, so these figures are only rough.", "The remaining notes are on the crystal's structure and ground state.", "The magnetic order is undecided, since the lowest states are too close to rank with confidence.", "The ground state's bands, in r²SCAN+rVV10, touch or overlap only slightly, and that functional can close a real gap.", "Spin–orbit coupling takes the ground state's density of states at the Fermi level from 0.11 to 0.16 per eV per atom."]}, "run_times": {"this_property": ["r²SCAN+rVV10 single point with band energies, 8 runs (12 atoms, 264 k-points, spin-polarised): from 58 s (bands at 165 k-points) to 2.4 min (bands at 588 k-points) on 16 vCPUs (Intel Xeon), summing to 13 min.", "BoltzTraP2, band interpolation and Boltzmann transport, 4 runs (12 atoms, 6 bands): from 2 s (72 irreducible k-points) to 6 s (1,176 irreducible k-points) on 4 vCPUs, summing to 12 s.", "Together these used 3.4 vCPU-hours."]}}